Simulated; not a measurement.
{"film": "amorphous In–Ga–Zn oxide (In:Ga:Zn = 1:3:2)", "defect": "one H in an oxygen vacancy", "method": "Plane-wave PAW DFT in VASP 6.6.1, with the potentials In_d, Ga_d_GW, Zn, O and H, at 450 eV, in a periodic amorphous cell of about 72 metal atoms, made self-consistent at the one k-point (¼, ¼, ¼). Each run begins with a rough one in PBEsol, which in a charged cell gives a BRMIX warning, as it starts from neutral atoms. Every run is a single point at a structure that r²SCAN relaxed in our DFT code, in a cell that a learned potential had quenched. A defect's structure is a minimum from a search about one site. It needn't be the lowest there, nor its charge the stable one. The cell has one defect for about 100 O, and a uniform background cancels any charge. Its O are matched to the perfect film's by the least movement, which also names any vacant site, and a distance from the defect is from the nearest of that site and its H. r²SCAN and LAK are meta-GGAs, and HSE06 is a screened hybrid. A hyperfine coupling, as ESR or ENDOR sees it, is between the cell's one unpaired electron and a nucleus, with the atoms at rest, scalar relativity and no spin–orbit coupling. It has an isotropic (Fermi contact) part and a dipolar one, and its principal values include both. The core's polarisation is included for O, and left out for the metals. The nuclear g-factors are 5.586 for ¹H, −0.758 for ¹⁷O, 1.231 for ¹¹⁵In, 1.344 for ⁶⁹Ga and 0.350 for ⁶⁷Zn, from PySCF's table. An atom's spin is that within its own sphere, so the atoms' spins add up to less than one, and H's small sphere holds only about 37% of a neutral H atom's. The spread is the share of the atoms over which the spin lies, by the participation ratio of their spins' sizes. The pattern's standard deviation is that in field of all the ESR lines together, resolved splittings included, from the couplings of all the cell's In, Ga and H, taken as those isotopes, over all directions, at a g of 2 and in a much greater field. It isn't one line's width, and where one nucleus gives most of it, ESR may see separate lines. In, Ga and Zn count as bonded to O within 2.65, 2.35 and 2.5 Å, and to H within 2.45, 2.2 and 2.25, and H to O within 1.3.", "film's_making": "The film is modelled by 8 cubic, periodic and stoichiometric cells of 168 atoms, with no surface and no hydrogen of their own. A learned potential cooled each from a melt, at 10 K/ps from 1,900 to 700 K, at no pressure. r²SCAN relaxed the cells to zero pressure, though a cube keeps a shear stress of about 1 GPa, and aged them: it put a vacancy (neutral, and +2) or a proton at each O, or a hydride beside each metal atom, relaxed, undid that and relaxed again, and kept any form that was over 0.04 eV lower with no O–O or metal–metal bond. A wider search can still find lower ones. A sputtered or ALD film isn't made so, and its structure may differ.", "known_errors": "Such a form is almost never the stable one, and many sites have none. Of about 2,100, 99% lay over the mean of the two neighbouring charges in HSE06, and a neutral H atom by 1.7 to 3.2 eV. In eight small radicals in r²SCAN, each element's largest principal values were on average within 3% of those of PySCF with all electrons. In another, whose spin lies in a p orbital of O, r²SCAN's isotropic part there was 50% too large, and HSE06's 4%. At a Zn with spin in its d shell, the core's term that is left out can exceed the isotropic coupling. In six defects' cells in r²SCAN, four k-points moved the largest isotropic coupling by at most 3%, though in three the gap closed, so a larger cell, which wasn't tried, might not hold the electron so. LAK's and HSE06's values are at r²SCAN's structure, and would differ at their own. No second code has repeated a film.", "lab_check": "Against the largest principal values at ten nuclei, of interstitial Zn in ZnSe, H in CaF₂, muonium in MgO and the radicals ZnH, GaO and InO, HSE06's median miss was 5%, with eight within 30%, which passes our bars of 15% and three quarters. r²SCAN's was 5%, and LAK's 6%. But the only Ga and In among them, in GaO and InO, were 46 and 68% too small in HSE06, 30 and 44% in r²SCAN, and 10 and 12% in LAK. We found no measured coupling of a vacancy, or in a film.", "series": "Hyperfine couplings: single H atoms in oxygen vacancies in amorphous In–Ga–Zn oxide (In:Ga:Zn = 1:3:2)", "cell": {"name": "cell 2, site 142", "atoms_with_no_defect": "In12 Ga36 Zn24 O96", "side_Å": 12.81, "film's_density_g/cm³": 5.48}, "charge": "0", "hydrogen_is": "H on metal", "metals_about_the_vacant_site_in_the_perfect_film": "InGa2", "atoms_within_4_Å_of_the_defect_or_described_below,_by_their_numbers_in_this_cell,_xyz_in_Å": "the vacant site: -0.08 -0.26 0.58; H 167: 0.00 0.00 0.00; Ga 22: 1.40 0.25 0.95; Ga 42: -0.95 -0.99 2.06; In 11: -0.38 -0.35 -1.92; O 75: -2.36 -1.33 0.87; O 155: 2.49 -0.92 0.05; O 136: 0.66 1.46 -2.17; O 109: -2.33 0.73 -1.50; O 81: 1.73 0.43 2.78; O 143: 2.51 1.61 0.23; O 98: -1.41 0.41 3.23; O 105: 0.19 2.88 1.06; O 89: 1.21 -1.72 -2.27; Zn 67: -1.91 -2.74 -0.57; O 79: -0.78 -2.55 2.99; Zn 68: 1.82 2.68 -1.18; In 1: -3.51 0.41 0.31; In 8: -1.30 2.47 2.50; O 128: -1.89 -1.85 -2.40; O 141: -0.42 -3.88 0.25; O 90: 1.84 -3.17 1.78; Ga 12: 2.87 -2.64 0.35; In 7: 3.62 0.35 -1.24; Ga 16: 0.13 -3.86 2.08; O 159: -3.07 2.07 1.58; Ga 37: 3.47 0.48 3.51; In 0: -1.12 -2.57 5.16", "about_this_form": ["A wider search in r²SCAN has since found a lower form at this site and charge.", "In r²SCAN this form's highest filled level lies over the conduction edge or within 0.3 eV of it, so in a larger cell the band may take its electrons."], "electrons": "one more than O²⁻, OH⁻, H⁻ and H₂ need", "spin's_spread": {"r²SCAN": 0.039, "LAK": 0.036, "HSE06": 0.034}, "atom_with_the_most_spin_in_its_sphere": {"r²SCAN": "Ga 42", "LAK": "Ga 42", "HSE06": "Ga 42"}, "nuclei,_which_are_any_H_and_the_atoms_with_the_most_spin_or_contact_density": [{"nucleus": "¹H of atom 167", "neighbours_(and_how_many_O_each_metal_has)": "Ga at 1.71 Å (3 O), In at 1.99 Å (5 O); nearest O at 2.65 and 2.70 Å", "spin_in_s,_p_and_d": {"r²SCAN": "0.041 0.003 0.000", "LAK": "0.039 0.003 0.000", "HSE06": "0.038 0.003 0.000"}, "isotropic_coupling_MHz": {"r²SCAN": 165, "LAK": 154, "HSE06": 149}, "principal_values_MHz": {"r²SCAN": [157, 159, 180], "LAK": [146, 148, 170], "HSE06": [141, 143, 164]}}, {"nucleus": "⁶⁹Ga of atom 42", "neighbours": "O at 1.83, 1.87 and 1.87 Å; nearest metal Ga at 2.88 Å", "from_the_defect_Å": 1.87, "in_the_perfect_film": "O at 1.82, 1.85, 1.86 and 1.86 Å; nearest metal Ga at 3.10 Å", "moved_from_there_Å": 0.2, "spin_in_s,_p_and_d": {"r²SCAN": "0.126 0.108 0.004", "LAK": "0.134 0.114 0.003", "HSE06": "0.129 0.111 0.007"}, "isotropic_coupling_MHz": {"r²SCAN": 2492, "LAK": 2667, "HSE06": 2528}, "principal_values_MHz": {"r²SCAN": [2424, 2424, 2629], "LAK": [2591, 2592, 2818], "HSE06": [2457, 2458, 2670]}}, {"nucleus": "¹¹⁵In of atom 11", "neighbours": "O at 2.10, 2.13, 2.19, 2.27 and 2.45 Å; H at 1.99 Å; nearest metal Ga at 3.00 Å", "from_the_defect_Å": 1.99, "in_the_perfect_film": "O at 2.09, 2.12, 2.21, 2.21 and 2.23 Å; nearest metal Zn at 3.08 Å", "moved_from_there_Å": 0.33, "spin_in_s,_p_and_d": {"r²SCAN": "0.026 0.029 0.008", "LAK": "0.024 0.030 0.007", "HSE06": "0.028 0.029 0.008"}, "isotropic_coupling_MHz": {"r²SCAN": 776, "LAK": 691, "HSE06": 763}, "principal_values_MHz": {"r²SCAN": [742, 742, 844], "LAK": [656, 656, 759], "HSE06": [727, 728, 833]}}, {"nucleus": "¹⁷O of atom 79", "neighbours_(and_how_many_O_each_metal_has)": "Ga at 1.83 Å (3 O), Ga at 1.83 Å (4 O), In at 2.19 Å (5 O)", "from_the_defect_Å": 3.41, "in_the_perfect_film": "Ga at 1.82 Å (4 O), Ga at 1.83 Å (4 O), In at 2.23 Å (5 O)", "moved_from_there_Å": 0.13, "spin_in_s,_p_and_d": {"r²SCAN": "0.005 0.049 0.000", "LAK": "0.005 0.053 0.000", "HSE06": "0.005 0.048 0.000"}, "isotropic_coupling_MHz": {"r²SCAN": -48.0, "LAK": -48.7, "HSE06": -46.1}, "principal_values_MHz": {"r²SCAN": [-37.5, -37.8, -68.5], "LAK": [-38.2, -38.5, -69.4], "HSE06": [-35.6, -36.1, -66.5]}}, {"nucleus": "¹⁷O of atom 81", "neighbours_(and_how_many_O_each_metal_has)": "Ga at 1.87 Å (3 O), Ga at 1.88 Å (5 O), Zn at 2.26 Å (5 O), Zn at 2.37 Å (5 O)", "from_the_defect_Å": 2.94, "in_the_perfect_film": "Ga at 1.83 Å (4 O), Ga at 1.86 Å (5 O), Zn at 2.21 Å (5 O)", "moved_from_there_Å": 0.13, "spin_in_s,_p_and_d": {"r²SCAN": "0.008 0.037 0.000", "LAK": "0.008 0.041 0.000", "HSE06": "0.008 0.034 0.000"}, "isotropic_coupling_MHz": {"r²SCAN": -75.4, "LAK": -75.3, "HSE06": -75.4}, "principal_values_MHz": {"r²SCAN": [-67.8, -68.3, -90.1], "LAK": [-67.7, -68.0, -90.4], "HSE06": [-67.8, -68.4, -90.0]}}, {"nucleus": "⁶⁹Ga of atom 37", "neighbours": "O at 1.84, 1.88, 1.90, 2.09 and 2.10 Å; nearest metal Zn at 3.04 Å", "from_the_defect_Å": 4.66, "in_the_perfect_film": "O at 1.84, 1.86, 1.88, 2.09 and 2.11 Å; nearest metal Ga at 3.10 Å", "moved_from_there_Å": 0.05, "spin_in_s,_p_and_d": {"r²SCAN": "0.005 0.004 0.001", "LAK": "0.004 0.004 0.001", "HSE06": "0.004 0.004 0.001"}, "isotropic_coupling_MHz": {"r²SCAN": 92.6, "LAK": 83.3, "HSE06": 80.5}, "principal_values_MHz": {"r²SCAN": [89.6, 89.9, 98.3], "LAK": [80.1, 80.4, 89.3], "HSE06": [77.5, 77.7, 86.1]}}, {"nucleus": "¹¹⁵In of atom 0", "neighbours": "O at 2.00, 2.13, 2.17, 2.19 and 2.21 Å; nearest metal Ga at 3.05 Å", "from_the_defect_Å": 5.24, "in_the_perfect_film": "O at 2.00, 2.12, 2.16, 2.23 and 2.24 Å; nearest metal Ga at 3.07 Å", "moved_from_there_Å": 0.04, "spin_in_s,_p_and_d": {"r²SCAN": "0.003 0.000 0.001", "LAK": "0.002 0.000 0.001", "HSE06": "0.002 0.001 0.001"}, "isotropic_coupling_MHz": {"r²SCAN": 84.7, "LAK": 62.0, "HSE06": 61.6}, "principal_values_MHz": {"r²SCAN": [83.3, 83.7, 87.1], "LAK": [60.5, 60.8, 64.6], "HSE06": [60.2, 60.4, 64.3]}}], "ESR_pattern's_standard_deviation_mT": {"whole": {"r²SCAN": 128.1, "LAK": 128.4, "HSE06": 128.2}, "without_the_nucleus_that_adds_most": {"r²SCAN": 80.6, "LAK": 71.6, "HSE06": 78.9}}, "run_times": ["r²SCAN single point with spin, and hyperfine couplings, in VASP (168 atoms): 2,356 s on 16 vCPUs (AMD EPYC).", "LAK single point with spin, and hyperfine couplings, in VASP (168 atoms): 2,589 s on 16 vCPUs (AMD EPYC).", "HSE06 single point with spin, and hyperfine couplings, in VASP (168 atoms): 3,671 s on 32 vCPUs (Intel Xeon)."]}